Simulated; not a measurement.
{"formula": "Ta2CoRh5", "space_group": "Pbam", "property": "electric field gradients and quadrupole couplings", "method": {"name": "r²SCAN", "program": "dft", "known_error": "In our tests on 74 crystals, none a known magnet or with a U, 83 quadrupole couplings lay typically 10% from the measured ones, but small ones can be far off, and in four salts with nearly degenerate d orbitals Fe's Mössbauer splittings were mostly 1.6 to 3 times too large."}, "notes": ["The gradients are for atoms at rest. Vzz is the tensor's principal value of largest size. A coupling is the size of eQVzz/h, for the isotope's tabulated quadrupole moment Q (Stone, IAEA, INDC(NDS)-0833, 2021). A site's number counts its element's sites in the structure's order.", "Spin–orbit coupling is left out, which can move the gradients at and beside Ta. In our tests it moved some heavy elements' by next to nothing, and Bi's in Bi₂Se₃ by over half.", "The remaining notes are on the crystal's structure and ground state.", "r²SCAN puts the magnetic metals Cr, Fe and Co too low in energy beside many of their compounds, so one that has been made can seem unstable, most of all where that element is among its competing phases.", "r²SCAN can give a metal moments that are too large, or that the real one lacks, and can choose the wrong order."], "caution": "Some of these results are doubtful; see the notes after them.", "structure": {"cell": {"a": 5.427, "b": 10.844, "c": 3.848}, "sites": [["Ta", "4g", 0.2572, 0.1252, 0], ["Co", "2b", 0, 0, 0.5], ["Rh", "2d", 0, 0.5, 0.5], ["Rh", "4g", 0.2349, 0.8797, 0], ["Rh", "4h", 0.015, 0.2482, 0.5]], "relaxed_in": "r²SCAN", "starting_structure": "a calculated one from the Alexandria database"}, "values": {"sites": {"Ta": {"Vzz_1e21_V_per_m2": -1.4, "asymmetry": 0.73, "isotope": "181Ta", "quadrupole_coupling_size_MHz": 107, "highest_NQR_line_MHz": 21.6}, "Co": {"Vzz_1e21_V_per_m2": -3.56, "asymmetry": 0.7, "Vzz_axis": "at 48° to its shortest bond (to Rh)", "isotope": "59Co", "quadrupole_coupling_size_MHz": 36.2, "highest_NQR_line_MHz": 7.35}, "Rh1": {"Vzz_1e21_V_per_m2": -4.67, "asymmetry": 0.88}, "Rh2": {"Vzz_1e21_V_per_m2": -4.64, "asymmetry": 0.68}, "Rh3": {"Vzz_1e21_V_per_m2": -4.99, "asymmetry": 0.17}}}, "ground_state": {"method": "r²SCAN", "program": "dft", "energy_above_hull_meV_per_atom": 4, "magnetic_order": "antiferromagnetic"}, "notes_on_the_results": {"notes": ["By Löwdin's projections, Co's d orbitals hold 7.67 electrons, and dxy + dx²−y² − (dxz + dyz)/2 − dz² is −0.09, with z along the axis of Vzz. These counts move charge from anions to cations, so they compare only between sites with like neighbours, and to about 0.03 electron. A positive imbalance makes Vzz more positive, but uneven p orbitals, which aren't counted, often outweigh it.", "At Ta, Rh1, Rh2 and Rh3, a coarser mesh of k-points may change the gradient by up to a quarter, or by 0.04 × 10²¹ V/m² where it is small.", "The gradients are those of the magnetic state, whose order, uneven filling of the orbitals or slight distortion can give a site a gradient or an asymmetry that the structure's symmetry forbids. Where it makes a site's atoms differ, the largest is given. Vzz runs from −1.40 to −1.21 at Ta, from −4.64 to −4.30 at Rh2 and from −4.99 to −4.75 at Rh3. An NQR line leaves out the hyperfine field of that order, which would split it.", "Where the asymmetry is near 1, Vzz's sign and axis say little."]}, "run_times": {"this_property": ["r²SCAN single point with electric field gradients, 2 runs (32 atoms, spin-polarised): 2.0 min (126 k-points) and 2.6 min (224 k-points) on 16 vCPUs (AMD EPYC).", "r²SCAN single point (32 atoms, 224 k-points, spin-polarised): 3.3 min on 16 vCPUs (AMD EPYC).", "Together these used 2.1 vCPU-hours."]}}